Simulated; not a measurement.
{"formula": "YAgTe2", "space_group": "P-42_1m", "property": "Bader charges", "method": {"name": "r²SCAN+rVV10, with Bader's analysis of the density", "program": "our DFT code", "known_error": "In our tests on over 100 crystals, our DFT code's and VASP's mean charges of an element differed by 0.01 e in the median, and by about 0.3 e at most, in perchlorates, where our DFT code's match a calculation with all the electrons."}, "notes": ["A Bader charge is not an oxidation state: in a salt it's usually smaller, and in an alloy it also counts how the atoms share the space.", "Our own script averages the atoms' charges, and gives any maximum of the density on a bond between two like atoms of a non-metal or metalloid to those atoms.", "The values leave out spin–orbit coupling.", "The remaining notes are on the crystal's structure and ground state.", "r²SCAN+rVV10 puts Cu's and Ag's filled d levels too high, so such a compound's gap is typically 0.6 to 1.1 eV too narrow, and can close."], "caution": "The crystal's structure or ground state is in some doubt; see the notes after the results.", "values": {"mean_charges_e": {"Ag": 0.12, "Y": 1.86, "Te": -0.99}, "mean_basin_volumes_Å3": {"Ag": 23.3, "Y": 16.1, "Te": 38.9}}, "structure": {"cell": {"a": 7.112, "c": 4.634}, "sites": [["Ag", "2a", 0, 0, 0], ["Y", "2c", 0, 0.5, 0.2], ["Te", "4e", 0.2026, 0.7026, 0.7127]], "relaxed_in": "r²SCAN+rVV10", "starting_structure": "a calculated one from the Materials Project"}, "ground_state": {"method": "r²SCAN+rVV10", "program": "our DFT code", "energy_above_hull_meV_per_atom": 2, "magnetic_order": "none"}, "notes_on_the_results": {"notes": ["The remaining notes are on the crystal's structure and ground state.", "Only estimates put some other structures of this formula higher, so one may still be lower. They rest on stored DFT results in our DFT code's r²SCAN, shifted by a fit to the scale of our DFT code's r²SCAN+rVV10. Only the shift depends on structures that a learned potential relaxed."]}, "run_times": {"this_property": ["Our DFT code, r²SCAN+rVV10 single point with Bader charges (8 atoms, 160 k-points): 33 s on 4 vCPUs (Intel Xeon)."]}}